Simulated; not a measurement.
{"property": "capture of carriers at a defect's level", "host": "Hf₀.₅Zr₀.₅O₂ in hafnia's polar orthorhombic form, with Hf and Zr in alternate (001) planes", "formula": "HfZrO4", "space_group": "Pc", "defect": "C on a site of O next to Ta on a site of Hf", "symbol": "C_O–Ta_Hf", "level": "(+1/0)", "lies_on": "site 2 of O's 4 kinds (2 Hf and 1 Zr at a mean 2.11 Å in the crystal)", "method": "Every value is calculated by DFT, and not measured, in our plane-wave PAW DFT code. Each is under its method's name: the screened hybrid HSE06; DD-r²SCAN, which is r²SCAN with a share of 1/ε∞ = 0.205 of unscreened exact exchange; the middle-range hybrid HISS; or plain r²SCAN, whose gap is too narrow. The cell has 144 sites, on r²SCAN's lattice, with one mean-value k-point and smooth cutoffs centred on 510 eV (HSE06 and HISS) and 540 eV (DD-r²SCAN and r²SCAN). Each charge's start came from a search of many sites, shapes and spins in r²SCAN and HSE06, on an earlier build. HSE06 relaxed those starts. To find two states that a downhill path joins, one charge's structure is then given the other charge and relaxed. Each method relaxed both states at those spins, and followed each along the line through the minima, with closed shells kept unpolarised. Lower electronic states were searched for at both minima's structures, and not at the other points. The points take a looser SCF tolerance than the default, which moved a test's energy by under 0.2 meV. Where the carrier leaves its orbital on the defect, the difference of the two curves is extended as a straight line. Levels have Kumagai and Oba's correction (Phys. Rev. B 89, 195205), and count from that method's own band edges. The ions beyond the cell are added, as a second vibration that a point charge displaces, to the relaxation energies, Huang–Rhys factors, light, barriers and cross-sections. Cross-sections follow Alkauskas, Yan and Van de Walle (Phys. Rev. B 90, 075202), on each method's anharmonic curves. All take HSE06's electron–phonon coupling with the bands within 26 meV of the edge, uncorrected for the cell's charge, and a point charge's Sommerfeld factor at HSE06's harmonic mean mass. That analysis is by our own code. There is no spin–orbit coupling, dispersion term, vibrational entropy or narrowing of the gap by vibrations.", "lab_check": {"result": "This kind missed most of the marks that were set before it was compared with measurements. Only its levels passed. The figures are HSE06's, mostly for Si, Ge and GaN, and no gate oxide or silicon nitride was checked.", "levels": "Passed in HSE06 and DD-r²SCAN, and missed in the other two. 55 of 57 were found, and missed by 0.13 eV on average (10% of the gap), and by up to 0.67. DD-r²SCAN's missed by 0.13, HISS's by 0.18 and r²SCAN's by 0.28. Differences within a host missed by 0.14 eV, which is 90% of their mean size, though those over 0.2 eV had the right sign in 93% of pairs. The only three in oxides (Ga₂O₃ and ZnO) were all about 0.4 eV too shallow (34 to 71% of their depth). HSE06's gaps of GaN and AlN are 8% too narrow, and the other hybrids' 5 to 16% too wide. Oxides' gaps may be further off.", "relaxation_energies": "Missed. 20 were too large by 0.17 eV on average (53% of the measured mean), as an offset and not a factor, and the other hybrids' were larger still. In GaN about 0.07 eV of that comes from how the measured ones are defined. Changes within a host were good to 28%, and those over 0.1 eV had the right sign in 96% of pairs. Ten phonon energies were 37% too low, largely as they leave out the ions beyond the cell.", "light": "Missed. All 16 energies were too low, by 0.45 eV on average (17%; DD-r²SCAN's missed by 12% and HISS's by 11%) and by up to 1.3 in ZnO, though changes over 0.2 eV within a host all had the right sign. Ten widths in GaN were within 11% on average, but their order was unreliable.", "cross_sections": "Missed badly. 30 of 44 got a value. The 16 that release under three times their relaxation energy were off by a median factor of 10, and by up to 10⁵. The other 14 were off by a median factor of about 6,000, and by up to 10¹⁰ or more, nearly all too low, as were all 7 at attractive centres.", "barriers": "Missed. The cross-sections' own had a value for only 11, which missed by 0.02 eV on average, or as much as their size. Of the 16 classical barriers on the curves, 8 were under 0.1 eV, and the rest were 0.12 to 2.3 eV. So a high barrier or a small cross-section here doesn't show that the real capture is slow."}, "known_error": "A random sample, of 69 levels of 25 defects, was repeated in HSE06 in a cell about twice as large, at one k-point. In gaps over 2 eV the levels moved by 0.3% of the gap on average, the relaxation energies by 1.5% of their mean and the barriers by 5% of theirs. In narrower gaps those were 1.3%, 7% and 27%, the last mostly in a few cases. Cross-sections typically moved under twofold, but at worst by over 10⁵ (in Ge). By the later, fuller set of those repeats, about one in nine distances between the minima, and one in seven Huang–Rhys factors, moved by 10% or more. Searching 26 crossings in all coordinates changed their barriers by about 20% of their mean, and lowered 5 by over 0.1 eV. In a small cell, VASP's HSE06 repeated 172 sums of the two relaxation energies to 0.3% of their mean in the wider gaps, and to 0.5% in the narrower. In one more it ended in another electronic state, and was 55% higher. A barrier that rests on an extended curve is rough. Searching 61 defects again, with three times the random moves, found a lower state at 7 of their 183 stable charges (4%).", "definitions": "Q is the mass-weighted distance along the straight line from the higher charge's minimum (x = 0) to the lower's (x = 1). A charge's relaxation energy is its energy at the other's structure above its own minimum. Its phonon energy is from the cell's curvature along Q about that minimum, and its Huang–Rhys factor counts the phonons in its relaxation. A barrier on the curves is the least classical energy at which the two states meet, with the carrier at its band's edge. Tunnelling or a crossing off the line can make a real activation energy far lower, and a repulsive centre's field adds to it. Marcus's is (released − λ)²/4λ, for the mean relaxation energy λ, where the two are within twofold. A capture is inverted if it releases more than the final charge's relaxation energy. Light's energies are vertical ones, between the level and that band's edge. They're given where they lie in the gap and both charges keep the carrier on the defect, and don't show that it glows. A width is at half height, for a Gaussian. It takes one vibration along the line for all those in the cell, and so is narrower than they would give wherever soft and stiff ones both take part. A cross-section is for direct capture by many phonons alone, into one final structure, and is the coefficient over √(3kT/m), with the density-of-states mass. It leaves out capture through excited or hydrogen-like states, other vibrations, Auger capture and light, so a real one can be far larger. The carrier is taken to be in its band, though many oxides trap holes by themselves. A host's atom between the sites, with an empty site beside it, has sometimes just swung aside by about 1 Å, with its bonds whole. A small v is a vacancy.", "notes_with_values_in_HSE06_unless_they_name_another_method": ["In this host HSE06 traps a hole with no defect, about 0.35 eV from its band's edge. So a defect binds one only by as much as its level is deeper than that.", "Some of these results are doubtful; see the notes after them."], "band_gap_eV": {"HSE06": 5.62, "DD-r²SCAN": 6.33, "HISS": 6.49, "r²SCAN": 4.47}, "level_above_valence_band_eV": {"HSE06": 2.39, "DD-r²SCAN": 2.65, "HISS": 2.97, "r²SCAN": 1.58}, "distance_between_the_minima_u½Å": {"HSE06": 2.47, "DD-r²SCAN": 2.48, "HISS": 2.51, "r²SCAN": 2.38}, "longest_move_of_an_atom_Å": {"HSE06": 0.13, "DD-r²SCAN": 0.13, "HISS": 0.14, "r²SCAN": 0.13}, "part_of_each_relaxation_energy_from_ions_beyond_the_cell_eV": 0.29, "states": [{"charge": 1, "net_spin_μB": 0, "structure_in_HSE06": "One C lies on a 3-fold site of O, with 1 Ta at 2.07 Å, 1 Hf at 2.30 Å, 1 Zr at 2.33 Å and 8 O at 2.55 to 2.91 Å. One Ta lies on a 7-fold site of Hf, with 6 O at 2.01 to 2.14 Å and 1 C at 2.07 Å. Those two atoms are 2.07 Å apart.", "relaxation_energy_eV": {"HSE06": 1.04, "DD-r²SCAN": 1.06, "HISS": 1.14, "r²SCAN": 0.93}, "phonon_energy_meV": {"HSE06": 32, "DD-r²SCAN": 33, "HISS": 34, "r²SCAN": 31}, "Huang_Rhys_factor": {"HSE06": 27.0, "DD-r²SCAN": 27.0, "HISS": 29.0, "r²SCAN": 24.0}}, {"charge": 0, "net_spin_μB": 1, "structure_in_HSE06": "One C lies on a 3-fold site of O, with 1 Ta at 1.97 Å, 1 Hf at 2.24 Å, 1 Zr at 2.25 Å and 6 O at 2.68 to 2.88 Å. One Ta lies on a 7-fold site of Hf, with 1 C at 1.97 Å and 6 O at 2.04 to 2.26 Å. Those two atoms are 1.97 Å apart.", "relaxation_energy_eV": {"HSE06": 1.06, "DD-r²SCAN": 1.08, "HISS": 1.14, "r²SCAN": 0.97}, "phonon_energy_meV": {"HSE06": 33, "DD-r²SCAN": 33, "HISS": 34, "r²SCAN": 32}, "Huang_Rhys_factor": {"HSE06": 27.0, "DD-r²SCAN": 27.0, "HISS": 28.0, "r²SCAN": 25.0}}], "electron_capture": {"reaction": "C_O–Ta_Hf(+1) + e⁻ → C_O–Ta_Hf(0)", "centre": "attractive", "energy_released_eV": {"HSE06": 3.22, "DD-r²SCAN": 3.68, "HISS": 3.52, "r²SCAN": 2.89}, "Marcus's_barrier_eV": {"HSE06": 1.13, "DD-r²SCAN": 1.59, "HISS": 1.25, "r²SCAN": 0.99}, "emitted_light_eV": {"HSE06": 2.17, "DD-r²SCAN": 2.6, "HISS": 2.39, "r²SCAN": 1.91}, "its_width_at_0_K_eV": {"HSE06": 0.52, "DD-r²SCAN": 0.52, "HISS": 0.53, "r²SCAN": 0.5}, "absorbed_light_that_frees_the_carrier_eV": {"HSE06": 4.26, "DD-r²SCAN": 4.74, "HISS": 4.66, "r²SCAN": 3.81}, "doubts_on_the_cross_section": "In HSE06 the capture releases over three times its relaxation energy, where one vibration gives far too little, and other routes usually take over. An attractive centre often captures much faster through its hydrogen-like states.", "direct_multiphonon_cross_section_at_300_K_cm²": {"HSE06": "under 1e-24", "DD-r²SCAN": "under 1e-24", "HISS": "under 1e-24", "r²SCAN": 1.5e-23}, "in_HSE06": {"coupling_eV_per_u½Å": 0.0057, "coupling_taken_at": "C_O–Ta_Hf(0)", "Sommerfeld_factor_at_300_K": 9.2}}, "hole_capture": {"reaction": "C_O–Ta_Hf(0) + h⁺ → C_O–Ta_Hf(+1)", "centre": "neutral", "energy_released_eV": {"HSE06": 2.39, "DD-r²SCAN": 2.65, "HISS": 2.97, "r²SCAN": 1.58}, "Marcus's_barrier_eV": {"HSE06": 0.44, "DD-r²SCAN": 0.59, "HISS": 0.74, "r²SCAN": 0.1}, "emitted_light_eV": {"HSE06": 1.36, "DD-r²SCAN": 1.59, "HISS": 1.83, "r²SCAN": 0.65}, "its_width_at_0_K_eV": {"HSE06": 0.51, "DD-r²SCAN": 0.52, "HISS": 0.54, "r²SCAN": 0.48}, "absorbed_light_that_frees_the_carrier_eV": {"HSE06": 3.45, "DD-r²SCAN": 3.73, "HISS": 4.11, "r²SCAN": 2.55}, "direct_multiphonon_cross_section_at_300_K_cm²": {"HSE06": 1.7e-19, "DD-r²SCAN": 6.3e-21, "HISS": 3.6e-22, "r²SCAN": 3.7e-16}, "its_range_among_the_hybrids_in_decades": 2.7, "in_HSE06": {"coupling_eV_per_u½Å": 0.02, "coupling_taken_at": "C_O–Ta_Hf(+1)", "Sommerfeld_factor_at_300_K": 1.0, "coefficient_at_300_K_cm³_per_s": 1.3e-12, "cross_section_cm²": {"150 K": 3.7e-20, "450 K": 9.2e-19}, "its_activation_energy_near_300_K_eV": 0.09}}, "agreement_between_methods": {"the_level_lies": {"in the gap's lower half": "HSE06, DD-r²SCAN, HISS and r²SCAN"}, "the_lower_barrier_on_the_curves_is": {"the hole's": "HSE06, DD-r²SCAN, HISS and r²SCAN"}, "the_electron's_capture_is": {"inverted": "HSE06, DD-r²SCAN, HISS and r²SCAN"}, "the_hole's_capture_is": {"inverted": "HSE06, DD-r²SCAN, HISS and r²SCAN"}, "range_of_λ_among_the_hybrids_as_percent_of_its_mean": 8}, "atoms_in_HSE06": {"orbital_that_takes_the_carrier": "By Löwdin's projections at x = 0.5 and one k-point, which can make like atoms differ, it has 58% on C1 (mostly p) and 10% on Ta1 (mostly d), and 1% on the half of the atoms that is furthest from the defect.", "bonds_and_near_distances_that_change_most_Å_from_+1_to_0": ["O6–Ta1 2.137 → 2.258", "O5–Ta1 2.109 → 2.216", "C1–Ta1 2.066 → 1.970", "Zr1–C1 2.332 → 2.250", "Hf3–O7 2.230 → 2.150", "Hf2–O5 2.206 → 2.130"], "columns": "atom | place at x = 0, in Å from the defect's middle | move to x = 1, in Å | moments at x = 0 and 1, in μB | Bader charges likewise", "nearest_atoms": ["Ta1 | 0.47 -0.85 0.36 | -0.04 0.13 -0.01 | 0.00 0.12 | 2.94 2.85", "O1 | 1.45 -2.06 -0.91 | -0.03 0.05 0.00 | 0.00 0.00 | -1.35 -1.36", "O2 | -0.88 -1.69 1.60 | -0.02 0.03 -0.01 | 0.00 0.01 | -1.35 -1.36", "O3 | 2.10 0.27 -0.31 | 0.07 -0.01 0.00 | 0.00 0.04 | -1.34 -1.35", "O4 | 0.90 0.27 2.07 | 0.01 -0.02 0.04 | 0.00 0.02 | -1.34 -1.35", "O5 | -1.09 -1.57 -0.86 | -0.06 -0.10 -0.03 | 0.00 0.04 | -1.34 -1.37", "O6 | 1.71 -2.06 1.61 | 0.00 -0.02 0.01 | 0.00 0.00 | -1.37 -1.38", "Hf1 | -2.25 2.09 0.37 | 0.02 -0.04 -0.02 | 0.00 0.04 | 2.71 2.69", "Zr1 | 0.08 2.03 -2.30 | -0.01 -0.02 0.05 | 0.00 0.04 | 2.66 2.64", "O7 | -3.00 0.36 -0.40 | -0.10 -0.01 0.01 | 0.00 0.04 | -1.35 -1.37", "O8 | -1.18 3.39 -0.94 | 0.00 0.02 0.00 | 0.00 0.01 | -1.39 -1.39", "Hf2 | -2.21 -3.04 0.35 | -0.01 0.00 0.00 | 0.00 0.01 | 2.78 2.78", "Hf3 | -4.83 -0.68 0.35 | -0.02 0.00 -0.01 | 0.00 0.00 | 2.78 2.78"]}, "curves_in_HSE06": {"columns": "x | Q in u½Å | the cell's energy in eV above its own minimum, of C_O–Ta_Hf(+1) | of C_O–Ta_Hf(0). Brackets mark a point that the curve leaves out, as one charge's electrons are changing their state there or before it, and a dash one that wasn't obtained.", "points": ["-1.83 | -4.52 | 2.600 | (5.619)", "-1.35 | -3.32 | 1.401 | 4.073", "-0.88 | -2.18 | 0.602 | 2.667", "-0.43 | -1.06 | 0.141 | 1.556", "0.00 | 0.00 | 0.000 | 0.770", "0.25 | 0.62 | 0.047 | 0.436", "0.50 | 1.23 | 0.189 | 0.195", "0.75 | 1.85 | 0.424 | 0.049", "1.00 | 2.47 | 0.750 | 0.000", "1.42 | 3.51 | 1.507 | 0.142", "1.87 | 4.61 | 2.556 | 0.603", "2.32 | 5.72 | 3.843 | 1.402", "2.79 | 6.89 | (5.323) | 2.599"]}, "host_crystal": {"primitive_cell_Å": ["0.0000 5.0511 0.0000", "-0.0077 0.0000 5.0781", "5.2654 0.0000 -0.0080"], "supercell_matrix": [[-2, 1, -1], [1, -2, -1], [-1, -2, 1]], "nearest_image_Å": 12.5, "means_over_directions_in_r²SCAN": {"optical_permittivity": 4.88, "static_permittivity": 23.6, "mean_longitudinal_optical_phonon_meV": 83}, "masses_of_one_band_and_valley_in_HSE06": {"electron": {"density_of_states": 1.8, "harmonic_mean": 1.8}, "hole": {"density_of_states": 2.5, "harmonic_mean": 1.7}}}, "notes_on_the_results": {"notes_with_values_in_HSE06_unless_they_name_another_method": ["This C_O–Ta_Hf(+1) lies 0.36 eV above the lowest that was found at that charge, and so is metastable. The level between the two charges' lowest states is at 2.75 eV from the valence band's edge.", "C_O–Ta_Hf(+1) is never the lowest charge (a negative U), by at least 0.30 eV: +3 and -1 are equal at 2.86 eV from the valence band's edge, though their lowest states and its own aren't all on one kind of site.", "At its own structure C_O–Ta_Hf(+1) has a lower electronic state than the one whose values are given: by 0.04 eV in HSE06 (net spin 0 μB), 0.14 eV in DD-r²SCAN (net spin 0 μB), 0.08 eV in HISS (net spin 0 μB) and 0.10 eV in r²SCAN (net spin 0 μB).", "At the other charge's structure C_O–Ta_Hf(+1) has a lower electronic state than the one whose values are given: by 0.10 eV in HSE06 (net spin 0 μB), 0.23 eV in DD-r²SCAN (net spin 0 μB), 0.16 eV in HISS (net spin 0 μB) and 0.16 eV in r²SCAN (net spin 0 μB).", "C_O–Ta_Hf(0) is never the lowest charge (a negative U), by at least 0.19 eV: +3 and -1 are equal at 2.86 eV from the valence band's edge, though their lowest states and its own aren't all on one kind of site."]}, "run_times": ["HSE06 relaxation and search for lower electronic states in our DFT code, 4 runs (144 atoms): 29 to 185 s each on one H100.", "HSE06 in our DFT code: both charges' relaxations, the points of both curves, and the searches for lower electronic states (144 atoms): 418 s on one H100.", "HSE06 relaxation of the perfect supercell, and band edges in the primitive cell, in our DFT code (144 atoms): 24 s on one H200.", "HSE06 electron–phonon couplings with the band edges in our DFT code (144 atoms): 176 s on one H100.", "DD-r²SCAN in our DFT code: both charges' relaxations, the points of both curves, and the searches for lower electronic states (144 atoms): 526 s on one H100.", "DD-r²SCAN relaxation of the perfect supercell, and band edges in the primitive cell, in our DFT code (144 atoms): 24 s on one H200.", "HISS in our DFT code: both charges' relaxations, the points of both curves, and the searches for lower electronic states (144 atoms): 603 s on one H100.", "HISS relaxation of the perfect supercell, and band edges in the primitive cell, in our DFT code (144 atoms): 34 s on one H200.", "r²SCAN in our DFT code: both charges' relaxations, the points of both curves, and the searches for lower electronic states (144 atoms): 1,644 s on 32 vCPUs (Intel Xeon 6975P-C).", "r²SCAN relaxation of the perfect supercell, and band edges in the primitive cell, in our DFT code (144 atoms): 17 s on 32 vCPUs (AMD EPYC)."]}